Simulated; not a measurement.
{"formula": "Sc3Ru3GeSi2", "space_group": "P-62m", "property": "electric field gradients and quadrupole couplings", "method": {"name": "r²SCAN", "program": "dft", "known_error": "In our tests on 74 crystals, 83 quadrupole couplings of various elements lay typically 10% from the measured ones, and within 25% four times in five, though small ones can be far off."}, "notes": ["The gradients are for atoms at rest. Vzz is the tensor's principal value of largest size. A coupling is the size of eQVzz/h, for the isotope's tabulated quadrupole moment Q (Stone, IAEA, INDC(NDS)-0833, 2021)."], "caution": "Some of these results are doubtful; see the notes after them.", "structure": {"cell": {"a": 6.888, "c": 3.443}, "sites": [["Sc", "3f", 0.404, 0, 0], ["Ru", "3g", 0.7425, 0, 0.5], ["Ge", "1a", 0, 0, 0], ["Si", "2d", "1/3", "2/3", 0.5]], "relaxed_in": "r²SCAN", "starting_structure": "a calculated one from the Open Quantum Materials Database"}, "values": {"sites": {"Sc": {"Vzz_1e21_V_per_m2": -1.22, "asymmetry": 0.77, "Vzz_axis": "at right angles to c (towards a neighbouring Ge)", "isotope": "45Sc", "quadrupole_coupling_size_MHz": 6.5, "highest_NQR_line_MHz": 1.3}, "Ru": {"Vzz_1e21_V_per_m2": 9.34, "asymmetry": 0.43, "isotope": "101Ru", "quadrupole_coupling_size_MHz": 104, "highest_NQR_line_MHz": 30.1}, "Ge": {"Vzz_1e21_V_per_m2": -0.22, "asymmetry": 0.0, "isotope": "73Ge", "quadrupole_coupling_size_MHz": 1.03, "highest_NQR_line_MHz": 0.172}, "Si": {"Vzz_1e21_V_per_m2": 2.05, "asymmetry": 0.0}}}, "ground_state": {"method": "r²SCAN", "program": "dft", "energy_above_hull_meV_per_atom": 97, "magnetic_order": "none"}, "notes_on_the_results": {"notes": ["At Ru, Ge and Si, a coarser mesh of k-points may change the gradient by up to a quarter, or by 0.04 × 10²¹ V/m² where it is small."]}, "run_times": {"this_property": ["r²SCAN single point with electric field gradients (9 atoms, 3,456 k-points): 10 s on 16 vCPUs (AMD EPYC).", "r²SCAN single point with electric field gradients (9 atoms, 1,900 k-points): 48 s on 4 vCPUs (Intel Xeon).", "Together these used 5.9 vCPU-minutes."]}}